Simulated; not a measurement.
{"film": "amorphous In–Ga–Zn oxide (In:Ga:Zn = 2:1:3)", "defect": "one added H", "method": "Plane-wave PAW DFT in VASP 6.6.1, with the potentials In_d, Ga_d_GW, Zn, O and H, at 450 eV, in a periodic amorphous cell of about 72 metal atoms, made self-consistent at the one k-point (¼, ¼, ¼). Each run begins with a rough one in PBEsol, which in a charged cell gives a BRMIX warning, as it starts from neutral atoms. Every run is a single point at a structure that r²SCAN relaxed in our DFT code, in a cell that a learned potential had quenched. A defect's structure is a minimum from a search about one site. It needn't be the lowest there, nor its charge the stable one. The cell has one defect for about 100 O, and a uniform background cancels any charge. Its O are matched to the perfect film's by the least movement, which also names any vacant site, and a distance from the defect is from the nearest of that site and its H. r²SCAN and LAK are meta-GGAs, and HSE06 is a screened hybrid. A shift is a core electron's binding energy, as XPS sees it, less its element's mean in the perfect cell. An initial-state shift has no hole, and is that of the depth of r²SCAN's 1s level, for the metals too. A shift with the hole comes from the cost in total energy of taking an electron from one atom's O 1s, In 3d, Ga 2p or Zn 2p shell and out of the cell, while the valence electrons relax, without spin, and the atoms and the other core electrons are held. That cost less the 1s level's depth is set against its mean over eight O, or two atoms of that metal, drawn at random from the perfect cell, and the difference is added to the initial-state shift. A defect's cell is aligned with the perfect one on the levels of the half of the atoms that lie furthest from the defect. The atoms described are any hydroxyl's O, the nearest metal to any H on metal and, where electrons are trapped, the nearby metal or pair of metals whose spheres gain most s electrons in r²SCAN. Beside an H, those must also match the metals that hold the electrons in our DFT code. If that leaves no O or no metal, the most changed one is added, which is that within 4 Å whose 1s level the defect moves most, up or down. In, Ga and Zn count as bonded to O within 2.65, 2.35 and 2.5 Å, and to H within 2.45, 2.2 and 2.25, and H to O within 1.3.", "film's_making": "The film is modelled by 7 cubic, periodic and stoichiometric cells of 162 atoms, with no surface and no hydrogen of their own. A learned potential cooled each from a melt, at 10 K/ps from 1,900 to 700 K, at no pressure. 3 more of this film's cells were dropped for beginning to crystallise. r²SCAN relaxed the cells to zero pressure, though a cube keeps a shear stress of about 1 GPa, and aged them: it put a vacancy (neutral, and +2) or a proton at each O, or a hydride beside each metal atom, relaxed, undid that and relaxed again, and kept any form that was over 0.04 eV lower with no O–O or metal–metal bond. A wider search can still find lower ones. A sputtered or ALD film isn't made so, and its structure may differ.", "known_errors": "An initial-state shift can have the wrong sign beside a defect: in our first 450 or so defects, r²SCAN's hole added 0.4 to 1.0 eV at a hydroxyl, and took 0.3 to 1.0 eV from a metal with trapped electrons, 0.2 ± 0.1 from a hydride's metal and 0.1 ± 0.2 from an O beside a vacancy. Beside a charged defect that was alone, with no free carriers, the shifts would be roughly 0.2 eV higher for each positive charge and lower for each negative one, which can be 100% of them, and that isn't added. The few drawn atoms leave the zero of the shifts with a hole unsure by about 0.04 eV, or 8% of a shift of 0.5 eV. In five defects' cells, a cutoff of 600 eV or four k-points moved r²SCAN's shifts by at most 0.01 eV, or 2% of their mean size. Between gases, such shifts were within about 5% of those of PySCF with all electrons, though each metal had only two or three gases. No larger cell was tried, and no second code has repeated a film.", "lab_check": "Against hydroxyls' measured O 1s shifts in eight crystalline hydroxides and oxyhydroxides, r²SCAN's were 14% (0.16 eV) off on average, mostly too small, which passes our bar of 25%. LAK's and HSE06's were 12% off. In amorphous InGaZnO₄, ZnGa₂O₄ and ZnAl₂O₄, seven separations of O 1s from a metal's line, less the same in that metal's own oxide, were 92% (0.23 eV) off in r²SCAN, which misses that bar, though the sources themselves scatter by 0.1 to 0.3 eV. The shifts of metal–metal bonds in GaSe and InSe had the right sign and were 33% too small, but are too few for a test. No shift at a vacancy or a hydride was checked.", "series": "XPS shifts: added H atoms in amorphous In–Ga–Zn oxide (In:Ga:Zn = 2:1:3)", "cell": {"name": "cell 7, site 80", "atoms_with_no_defect": "In24 Ga12 Zn36 O90", "side_Å": 12.76, "film's_density_g/cm³": 6.06}, "charge": "+1", "hydrogen_is": "a hydroxyl", "atoms_within_4_Å_of_the_defect_or_described_below,_by_their_numbers_in_this_cell,_xyz_in_Å": "H 162: 0.00 0.00 0.00; O 143: 0.33 -0.54 0.76; O 80: 0.07 0.91 -1.59; Zn 64: 2.19 -0.61 0.05; Zn 50: -0.50 2.37 -0.50; Zn 46: -0.41 -2.44 0.14; Zn 52: -1.26 -0.57 2.22; O 157: -0.45 -1.99 -1.75; Ga 33: -0.48 -0.40 -2.70; O 151: -2.07 -2.03 1.05; O 122: 1.10 2.85 0.65; O 152: 2.71 0.24 -1.61; O 153: -2.83 0.42 1.45; O 95: -0.74 1.35 2.91; In 17: 1.26 1.82 2.55; Zn 65: 1.70 1.88 -2.35; Ga 35: -3.33 -0.98 -0.10; O 73: -2.13 2.98 0.16; O 126: 3.12 -1.08 1.64; Zn 37: -2.23 2.32 1.94; O 86: 2.78 -2.45 -0.72; In 16: 2.46 -1.71 -2.64", "atoms": [{"line": "O 1s of atom 143", "is": "a hydroxyl's O", "neighbours_(and_how_many_O_each_metal_has)": "Zn at 1.99 Å (4 O), Zn at 2.13 Å (4 O), Zn at 2.16 Å (5 O); H at 0.987 Å", "from_the_defect_Å": 0.99, "in_the_perfect_film": "Zn at 1.94 Å (4 O), Zn at 2.00 Å (5 O), Zn at 2.04 Å (4 O), Zn at 2.17 Å (5 O)", "moved_from_there_Å": 0.57, "initial-state_shift_in_r²SCAN_eV": 0.89, "of_which_the_change_from_the_perfect_film_eV": 1.15, "shift_with_the_hole_eV": {"r²SCAN": 1.44, "LAK": 1.58, "HSE06": 1.47}}, {"line": "Zn 2p of atom 52", "is": "the most changed metal within 4 Å", "neighbours": "O at 2.01, 2.01, 2.04, 2.11 and 2.16 Å; nearest metal Zn at 2.92 Å", "from_the_defect_Å": 2.62, "in_the_perfect_film": "O at 2.00, 2.00, 2.05, 2.09 and 2.14 Å; nearest metal Zn at 2.81 Å", "moved_from_there_Å": 0.07, "initial-state_shift_in_r²SCAN_eV": -0.23, "of_which_the_change_from_the_perfect_film_eV": 0.35, "shift_with_the_hole_eV": {"r²SCAN": -0.05, "LAK": -0.01, "HSE06": -0.04}}], "other_atoms_within_4_Å": {"columns": "the atom (and its neighbours), its distance from the defect in Å, its initial-state shift in r²SCAN, and the change in that from the perfect film, in eV", "rows": ["O 80 (GaZn2) 1.83 -0.21 0.23", "Zn 64 (4 O) 2.27 0.30 0.09", "Zn 50 (4 O) 2.47 -0.26 0.11", "Zn 46 (4 O) 2.48 -0.11 0.25", "O 157 (InGaZn) 2.69 -0.27 0.01", "Ga 33 (4 O) 2.77 -0.04 0.12", "O 151 (GaZn3) 3.08 -0.09 0.22", "O 122 (In3Zn) 3.13 -0.23 -0.01", "O 152 (InZn3) 3.16 -0.01 0.06", "O 153 (Ga2Zn2) 3.20 -0.45 0.07", "O 95 (In2Zn2) 3.29 0.06 0.18", "In 17 (5 O) 3.37 -0.06 0.06", "Zn 65 (5 O, was 4 O) 3.46 -0.12 0.08", "Ga 35 (5 O) 3.47 0.28 0.10", "O 73 (InZn2) 3.66 -0.63 0.04", "O 126 (Zn4) 3.69 -0.10 0.41", "Zn 37 (4 O) 3.75 -0.59 0.06", "O 86 (In2Zn2) 3.77 -0.05 0.11", "In 16 (5 O) 3.99 0.14 0.06"]}, "initial-state_shifts_in_r²SCAN_of_the_cell's_89_O_other_than_a_hydroxyl's": {"mean_change_from_the_perfect_film_of_the_10_within_4_Å_eV": 0.13, "greatest_eV": {"here": 0.89, "at_the_same_sites_in_the_perfect_film": 0.89}, "number_over_+0.8_eV": {"here": 1, "at_the_same_sites_in_the_perfect_film": 1}}, "rough_addition_to_the_shifts_beside_the_defect_if_it_were_alone,_with_no_background_or_free_carriers,_as_a_point_charge_in_the_film's_calculated_static_permittivity_eV": 0.18, "mean_seconds_for_one_hole_on_16_vCPUs,_with_the_last_two_starting_from_r²SCAN's_orbitals": {"the start in PBEsol": 236, "r²SCAN": 404, "LAK": 485, "HSE06": 2820}, "run_times": ["r²SCAN ground state, with core levels and field gradients, in VASP, 2 runs (162 to 163 atoms): 465 to 706 s each on 16 vCPUs (AMD EPYC, Intel Xeon).", "single points with a core hole in r²SCAN, then LAK, then HSE06, in VASP, 2 runs (163 atoms): 3,756 to 4,139 s each on 16 vCPUs (AMD EPYC).", "LAK ground state, with core levels and field gradients, in VASP (163 atoms): 718 s on 16 vCPUs (AMD EPYC).", "HSE06 ground state, with core levels and field gradients, in VASP (163 atoms): 4,119 s on 16 vCPUs (AMD EPYC)."]}